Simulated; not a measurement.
{"series": "Wet etching by H₂SO₄, with 3 further water molecules: Si–OSi(OH)₃, with OH or CH₃ on the centre", "what_changes": "the number of CH₃ groups on the centre", "about": "These values are gathered from the members' own records, and the series may have further members that aren't given here. A pair of members is compared in the methods that have both. The methods disagree on it if two put it in opposite orders, each by more than any stated margin, and it's otherwise too close to tell if one is within that margin. Signs are counted likewise. A percentage is null where the mean size is within the margin. Agreement between methods doesn't show that they're right.", "quantities": [{"quantity": "the free-energy barrier at 25 °C, in kJ/mol, as the largest rise from the separate reactants, their complex or an intermediate", "methods_and_checks": ["Each cluster is a free molecule, whose name gives the bond that breaks after a dash, or as atoms 1 and 2 of its SMILES, and one step's rate isn't a film's etch rate. The functionals' values are def2-TZVPD single points by PySCF 2.15.1, in SMD water unless another continuum is named, on B3LYP-D4's structures, which a learned potential proposed, and with B3LYP-D4's vibrations. Any CCSD(T) is Psi4 1.11's DLPNO, with MP2's correction to the basis limit and ωB97M-V's solvation. The separate reactants are the cluster alone, and the etchant with its waters, each at 1 mol/L but for water, which is pure. Every method's barrier is along the path whose top is the lowest found by ωB97M-V, though it may start from a minimum beside that path, and every method's highest free energy is on that same path, which needn't be the lowest by the other methods. These calculations missed their check against measurements. ωB97M-V's barriers are 13 kJ/mol (17%) off on average for molecules in water, and order 49 of 53 clearly different pairs rightly, but its differences are about as far off as the measured ones are large. Against films' etch rates it's 27 kJ/mol (30%) off for Si, Ge and their compounds, and 44 (54%) too low for metals' oxides. It orders only 24 of 35 clear pairs of films rightly, and wrongly makes nitride faster than silica in dilute HF, and Ge slower than Si in H₂O₂.", "The etchant's parts start together, and the cost of bringing them together from a dilute bath is left out."], "members": [{"member": "Si(OH)₃–OSi(OH)₃", "note": "Associative. Its zero leaves out the coming together of HSO₄⁻ and H₃O⁺ from a dilute bath, whose free energy is +21 kJ/mol by ωB97M-V at 1 mol/L, from three waters round each.", "ωB97M-V": 63.5, "PBE0-D3(BJ)": 61.6, "r²SCAN-D4": 55.0, "LC-ωPBE-D3(BJ)": 62.5, "ωB97M-V in C-PCM": 66.1}, {"member": "Si(CH₃)₃–OSi(OH)₃", "note": "Direct. Its zero leaves out the coming together of HSO₄⁻ and H₃O⁺ from a dilute bath, whose free energy is +21 kJ/mol by ωB97M-V at 1 mol/L, from three waters round each.", "ωB97M-V": 95.0, "PBE0-D3(BJ)": 105.6, "r²SCAN-D4": 104.8, "LC-ωPBE-D3(BJ)": 101.6, "ωB97M-V in C-PCM": 93.3}], "agreement": {"margin": 4.0, "all methods": {"on_each_member's_sign": {"agree": 2, "disagree": 0}, "on_each_pair's_order": {"agree": 1, "disagree": 0}}, "PBE0-D3(BJ) against ωB97M-V": {"on_each_member's_sign": {"agree": 2, "disagree": 0}, "on_each_pair's_order": {"agree": 1, "disagree": 0}, "mean_difference": 4.35, "mean_absolute_difference_as_percent_of_the_mean_size": 7.9, "mean_absolute_difference_in_changes_between_members_as_percent_of_their_mean_size": 39.7}, "r²SCAN-D4 against ωB97M-V": {"on_each_member's_sign": {"agree": 2, "disagree": 0}, "on_each_pair's_order": {"agree": 1, "disagree": 0}, "mean_difference": 0.65, "mean_absolute_difference_as_percent_of_the_mean_size": 11.5, "mean_absolute_difference_in_changes_between_members_as_percent_of_their_mean_size": 58.1}, "LC-ωPBE-D3(BJ) against ωB97M-V": {"on_each_member's_sign": {"agree": 2, "disagree": 0}, "on_each_pair's_order": {"agree": 1, "disagree": 0}, "mean_difference": 2.8, "mean_absolute_difference_as_percent_of_the_mean_size": 4.8, "mean_absolute_difference_in_changes_between_members_as_percent_of_their_mean_size": 24.1}, "ωB97M-V in C-PCM against ωB97M-V": {"on_each_member's_sign": {"agree": 2, "disagree": 0}, "on_each_pair's_order": {"agree": 1, "disagree": 0}, "mean_difference": 0.45, "mean_absolute_difference_as_percent_of_the_mean_size": 2.7, "mean_absolute_difference_in_changes_between_members_as_percent_of_their_mean_size": 13.7}}}, {"quantity": "the path's highest free energy above the separate reactants at 25 °C, in kJ/mol", "methods_and_checks": ["Each cluster is a free molecule, whose name gives the bond that breaks after a dash, or as atoms 1 and 2 of its SMILES, and one step's rate isn't a film's etch rate. The functionals' values are def2-TZVPD single points by PySCF 2.15.1, in SMD water unless another continuum is named, on B3LYP-D4's structures, which a learned potential proposed, and with B3LYP-D4's vibrations. Any CCSD(T) is Psi4 1.11's DLPNO, with MP2's correction to the basis limit and ωB97M-V's solvation. The separate reactants are the cluster alone, and the etchant with its waters, each at 1 mol/L but for water, which is pure. Every method's barrier is along the path whose top is the lowest found by ωB97M-V, though it may start from a minimum beside that path, and every method's highest free energy is on that same path, which needn't be the lowest by the other methods. These calculations missed their check against measurements. ωB97M-V's barriers are 13 kJ/mol (17%) off on average for molecules in water, and order 49 of 53 clearly different pairs rightly, but its differences are about as far off as the measured ones are large. Against films' etch rates it's 27 kJ/mol (30%) off for Si, Ge and their compounds, and 44 (54%) too low for metals' oxides. It orders only 24 of 35 clear pairs of films rightly, and wrongly makes nitride faster than silica in dilute HF, and Ge slower than Si in H₂O₂.", "The etchant's parts start together, and the cost of bringing them together from a dilute bath is left out."], "members": [{"member": "Si(OH)₃–OSi(OH)₃", "ωB97M-V": 63.5, "PBE0-D3(BJ)": 61.6, "r²SCAN-D4": 55.0, "LC-ωPBE-D3(BJ)": 62.5, "ωB97M-V in C-PCM": 66.1}, {"member": "Si(CH₃)₃–OSi(OH)₃", "ωB97M-V": 95.0, "PBE0-D3(BJ)": 105.6, "r²SCAN-D4": 104.8, "LC-ωPBE-D3(BJ)": 101.6, "ωB97M-V in C-PCM": 93.3}], "agreement": {"margin": 4.0, "all methods": {"on_each_member's_sign": {"agree": 2, "disagree": 0}, "on_each_pair's_order": {"agree": 1, "disagree": 0}}, "PBE0-D3(BJ) against ωB97M-V": {"on_each_member's_sign": {"agree": 2, "disagree": 0}, "on_each_pair's_order": {"agree": 1, "disagree": 0}, "mean_difference": 4.35, "mean_absolute_difference_as_percent_of_the_mean_size": 7.9, "mean_absolute_difference_in_changes_between_members_as_percent_of_their_mean_size": 39.7}, "r²SCAN-D4 against ωB97M-V": {"on_each_member's_sign": {"agree": 2, "disagree": 0}, "on_each_pair's_order": {"agree": 1, "disagree": 0}, "mean_difference": 0.65, "mean_absolute_difference_as_percent_of_the_mean_size": 11.5, "mean_absolute_difference_in_changes_between_members_as_percent_of_their_mean_size": 58.1}, "LC-ωPBE-D3(BJ) against ωB97M-V": {"on_each_member's_sign": {"agree": 2, "disagree": 0}, "on_each_pair's_order": {"agree": 1, "disagree": 0}, "mean_difference": 2.8, "mean_absolute_difference_as_percent_of_the_mean_size": 4.8, "mean_absolute_difference_in_changes_between_members_as_percent_of_their_mean_size": 24.1}, "ωB97M-V in C-PCM against ωB97M-V": {"on_each_member's_sign": {"agree": 2, "disagree": 0}, "on_each_pair's_order": {"agree": 1, "disagree": 0}, "mean_difference": 0.45, "mean_absolute_difference_as_percent_of_the_mean_size": 2.7, "mean_absolute_difference_in_changes_between_members_as_percent_of_their_mean_size": 13.7}}}, {"quantity": "the free energy of the whole reaction with the neutral reagent, between separate molecules with no explicit water at 25 °C, in kJ/mol", "methods_and_checks": ["Each cluster is a free molecule, whose name gives the bond that breaks after a dash, or as atoms 1 and 2 of its SMILES, and one step's rate isn't a film's etch rate. The functionals' values are def2-TZVPD single points by PySCF 2.15.1, in SMD water unless another continuum is named, on B3LYP-D4's structures, which a learned potential proposed, and with B3LYP-D4's vibrations. Any CCSD(T) is Psi4 1.11's DLPNO, with MP2's correction to the basis limit and ωB97M-V's solvation. The separate reactants are the cluster alone, and the etchant with its waters, each at 1 mol/L but for water, which is pure.", "Against eight measured equilibria, ωB97M-V's net reactions are 28 kJ/mol (109%) too favourable for the four in which HF replaces a borate's OH, and 6 (47%) off on average for the rest."], "members": [{"member": "Si(OH)₃–OSi(OH)₃", "ωB97M-V": 14.4, "PBE0-D3(BJ)": 14.5, "r²SCAN-D4": 14.3, "LC-ωPBE-D3(BJ)": 14.8, "CCSD(T)": 14.8, "ωB97M-V in C-PCM": 15.3}, {"member": "Si(CH₃)₃–OSi(OH)₃", "ωB97M-V": -6.1, "PBE0-D3(BJ)": -5.6, "r²SCAN-D4": -3.8, "LC-ωPBE-D3(BJ)": -6.7, "CCSD(T)": -5.2, "ωB97M-V in C-PCM": -2.8}], "agreement": {"margin": 4.0, "all methods": {"on_each_member's_sign": {"agree": 1, "disagree": 0, "too_close_to_tell": 1}, "on_each_pair's_order": {"agree": 1, "disagree": 0}}, "PBE0-D3(BJ) against ωB97M-V": {"on_each_member's_sign": {"agree": 2, "disagree": 0}, "on_each_pair's_order": {"agree": 1, "disagree": 0}, "mean_difference": 0.3, "mean_absolute_difference_as_percent_of_the_mean_size": 2.9, "mean_absolute_difference_in_changes_between_members_as_percent_of_their_mean_size": 2.0}, "r²SCAN-D4 against ωB97M-V": {"on_each_member's_sign": {"agree": 1, "disagree": 0, "too_close_to_tell": 1}, "on_each_pair's_order": {"agree": 1, "disagree": 0}, "mean_difference": 1.1, "mean_absolute_difference_as_percent_of_the_mean_size": 11.7, "mean_absolute_difference_in_changes_between_members_as_percent_of_their_mean_size": 11.7}, "LC-ωPBE-D3(BJ) against ωB97M-V": {"on_each_member's_sign": {"agree": 2, "disagree": 0}, "on_each_pair's_order": {"agree": 1, "disagree": 0}, "mean_difference": -0.1, "mean_absolute_difference_as_percent_of_the_mean_size": 4.9, "mean_absolute_difference_in_changes_between_members_as_percent_of_their_mean_size": 4.9}, "CCSD(T) against ωB97M-V": {"on_each_member's_sign": {"agree": 2, "disagree": 0}, "on_each_pair's_order": {"agree": 1, "disagree": 0}, "mean_difference": 0.65, "mean_absolute_difference_as_percent_of_the_mean_size": 6.3, "mean_absolute_difference_in_changes_between_members_as_percent_of_their_mean_size": 2.4}, "ωB97M-V in C-PCM against ωB97M-V": {"on_each_member's_sign": {"agree": 1, "disagree": 0, "too_close_to_tell": 1}, "on_each_pair's_order": {"agree": 1, "disagree": 0}, "mean_difference": 2.1, "mean_absolute_difference_as_percent_of_the_mean_size": 20.5, "mean_absolute_difference_in_changes_between_members_as_percent_of_their_mean_size": 11.7}}}]}